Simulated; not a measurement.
{"formula": "Ni(O2)F", "space_group": "C222_1", "property": "lattice thermal conductivity", "of": {"temperature_K": 600}, "method": {"name": "the phonons' Boltzmann equation with three-phonon, four-phonon and isotope scattering but none by electrons or spins, and wave-like tunnelling between branches, on forces from r²SCAN+U", "program": "The DFT code, phono3py 4.13 and FourPhonon 1.3, with our own scripts for the force constants", "known_error": "In our tests near 300 K, some in PBEsol, crystals that were too anharmonic for this method or had imaginary modes came out at 0.3 to 4 times the measured value."}, "notes": ["The crystal is taken as perfectly ordered, and any mixing of its elements on one kind of site, as in a solid solution, would usually lower the conductivity, and greatly if their masses differ widely.", "The forces are those of the ferromagnetic state that was calculated, at 0 K. Heat that the spins carry is left out, and so is their scattering of phonons. That scattering would lower the lattice's part, above all where the spins are disordered. In r²SCAN+U the crystal has no gap, or one of under 0.1 eV. Heat that electrons carry, which is most of a good metal's, is left out, and so is their scattering of phonons. In our test, InAs, InSb and black phosphorus, whose calculated gaps are under 0.1 eV, came within 13% of their measured conductivities. Cu, TiC and θ-TaN came within 15% of the lattice's part in published calculations that have that scattering, but W was 4 times as high. Al was about 2 to 3.5 times as high as published even without it. TiN, HfN, TaC and NbC, which were checked for their high values, were 4 to 9 times as high as published lattice parts.", "The supercells' electrons are smeared by 0.2 eV, which weakens any anomaly that comes from the Fermi surface.", "Wavevectors q are in the reciprocal axes of the conventional cell.", "The remaining notes are on the crystal's structure and ground state.", "The crystal's O₂ or O₃ groups have unpaired electrons, which r²SCAN+U spreads into a band. The superoxides of K, Rb and Cs are really insulators (Kováčik et al., 2012, arXiv:1206.1423), and this crystal may well be one too.", "r²SCAN+U can choose the wrong magnetic order, or give one to a crystal that really has none."], "caution": "Some of these results are doubtful; see the notes after them.", "values": {"conductivity_W_per_m_K": null}, "structure": {"cell": {"a": 5.266, "b": 6.251, "c": 4.828}, "sites": [["Ni", "4b", 0, 0.1991, 0.25], ["O", "8c", 0.158, 0.3954, 0.9788], ["F", "4a", 0.1514, 0, 0]], "relaxed_in": "r²SCAN+U (U = 2.4 eV on Ni)", "starting_structure": "a calculated one from the Alexandria database"}, "ground_state": {"method": "r²SCAN+U", "program": "dft", "energy_above_hull_meV_per_atom": 190, "magnetic_order": "ferromagnetic"}, "notes_on_the_results": {"notes": ["The conductivity isn't settled, since at 600 K the calculated widths of its phonons are on average 16.1% of their frequencies, counting none as over 100%, and we trust this perturbation theory only up to 8%. Without four-phonon scattering, whose calculated rates are unsure once they are so high, the mean width would be 9.7%. The fitted force constants give no imaginary phonon.", "The solution itself came to 1.30 W/(m K), as a mean over directions. That and the figures below may be far off, and count as no values. In our tests, crystals that were too anharmonic mostly came out at 0.4 to 0.9 times their measured conductivities, but CuI at 4 times. The force constants were fitted to the forces in 178 randomly displaced supercells, without the long-range forces of Born charges, which need a gap.", "By direction, the solution came to 0.68 W/(m K) along a, 1.94 along b and 1.28 along c.", "The heat capacity is 3.83 MJ/(m³ K). In displacements as large as classical thermal motion's, the cubic forces are 24% of the harmonic ones. The strongest bonds set that figure, which says little of a loosely held atom. Over all the modes, most of which carry little heat, the phonons' widths are on average 16.1% of their frequencies, and would be 9.7% without four-phonon scattering. Four-phonon collisions make 34% of the scattering of those that carry the heat.", "Half of the heat is carried by phonons below 73 cm⁻¹, and nine tenths below 287, in a spectrum that reaches 1141 and whose widest gap runs from 566 to 970. Half is carried by free paths of over 1.8 nm, in modes that hold 0.88% of the heat capacity. Half is carried by phonons that are faster than 3.3 km/s, and half by those that live longer than 0.48 ps. These medians follow whichever modes still carry the heat, so more scattering can raise them. Those figures are of the mean over directions. In the worst one, half of the heat is carried by modes that hold 0.42% of the heat capacity, and the carriers' velocities have a median component that way of 2.1 km/s, and their lifetimes a median of 0.47 ps. In the best, those are 0.65%, 2.8 km/s and 0.38 ps.", "By frequency, in steps of 50 cm⁻¹ from zero, the shares of the heat are 28, 31, 12, 11, 5, 5, 1, 1, 0 and 2%, with 4% above 500. By branch, counted from the lowest at each wavevector, the first 6 carry 15, 28, 21, 6, 6 and 4%, and the other 18 together 21%.", "These are the 8 modes with the largest shares of the heat on this mesh of 1,386 wavevectors, each with its number of equivalent wavevectors, its frequency, speed and lifetime, and their joint share: branch 2 at q = (0, 1/7, 0), ×2, 30 cm⁻¹, 3.9 km/s, 13 ps, 4.4%; branch 2 at q = (0, 1/7, 1/11), ×4, 41 cm⁻¹, 4.0 km/s, 7.4 ps, 4.0%; branch 2 at q = (0, 0, 1/11), ×2, 25 cm⁻¹, 3.8 km/s, 16 ps, 3.8%; branch 3 at q = (0, 1/7, 0), ×2, 60 cm⁻¹, 7.6 km/s, 2.9 ps, 3.6%; branch 3 at q = (0, 0, 1/11), ×2, 38 cm⁻¹, 5.9 km/s, 5.1 ps, 2.9%; branch 3 at q = (1/9, 1/7, 0), ×4, 62 cm⁻¹, 7.4 km/s, 1.5 ps, 2.7%; branch 3 at q = (1/9, 1/7, 1/11), ×8, 73 cm⁻¹, 6.4 km/s, 0.76 ps, 1.9%; branch 3 at q = (0, 1/7, 1/11), ×4, 70 cm⁻¹, 7.1 km/s, 1.1 ps, 1.9%. The modes nearest Γ also stand for the longer waves that the mesh misses, so their shares, and those of the lowest frequencies, depend on the mesh. The four-phonon rates are sampled at random, so the lifetime and share of a mode that is scattered mostly that way can be far off.", "It would be 40% higher without four-phonon scattering, the same with one isotope of each element, and the same by relaxation times, which treat every collision as resisting the flow. Tunnelling between modes gives 45% of it, or 0.58 W/(m K), which is left out of the shares of the heat above. Our own correction for the longest sound waves, which phono3py's mesh samples poorly, gives 7% of the conductivity. In grains of 100 nm, whose walls scatter every phonon, it is 1.23 W/(m K), or 95% as much. That includes 0.58 W/(m K) of tunnelling, which was calculated again with the walls' scattering added to the modes' widths. Of the heat in those grains, tunnelling aside, half is carried below 83 cm⁻¹ and nine tenths below 296, and the lowest three branches carry 60%. With tunnelling, the conductivity within such a grain is 0.66 W/(m K) along a, 1.84 along b and 1.19 along c. Tunnelling isn't calculated again for the mean values without four-phonon scattering and with one isotope of each element, but is held at 0.58 W/(m K).", "By the fitted force constants, the lowest optical mode at Γ is 113 cm⁻¹, with 76% of its kinetic energy on Ni, 13% on O and 11% on F; and the lowest mode of the waves that double the cell, at the zone-boundary point q = (1, 0, 0), is 79 cm⁻¹, with 93% of its kinetic energy on Ni. A mode can be low because its atoms are heavy, so these shares needn't show which atom is held most loosely.", "At 600 K its phonons are strongly damped. Heat then also shifts their frequencies, which is left out, and can change the value by a third or more.", "A separate calculation of its harmonic spectrum, by frozen waves, found no imaginary mode at its own wavevectors.", "The remaining notes are on the crystal's structure and ground state.", "Another structure of this formula, one from Alexandria in space group Pmn2_1, lies 82 meV per atom below the crystal."]}, "run_times": {"this_property": ["Drawing of randomly displaced supercells: 2 s on 4 vCPUs (AMD EPYC).", "r²SCAN+U single point, 182 runs (spin-polarised): from 17 s (24 atoms, 60 k-points) to 2.4 min (40 atoms, 120 k-points) on 16 vCPUs (AMD EPYC), summing to 2.1 h.", "phono3py and FourPhonon, phonon Boltzmann transport with three-phonon scattering and randomly sampled four-phonon processes, after a fit of force constants to given forces (8 atoms, 1,386 three-phonon q-points): 5.5 min on 16 vCPUs (AMD EPYC).", "Together these used 34 vCPU-hours."]}}